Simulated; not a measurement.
{"formula": "CaHfN2", "space_group": "R-3m", "property": "shifts of the vibrations at Γ with pressure", "method": {"name": "harmonic modes at Γ, from force constants by perturbation theory in r²SCAN, in cells with 2% less and more volume, with the shape and atoms relaxed", "program": "The DFT code, with our own scripts for the modes and their slopes", "known_error": "In our tests on 14 insulators without moments, half of 62 measured slopes, all under 10 cm⁻¹ per GPa, were met within 0.4, and nine in ten within 1.1."}, "notes": ["A Grüneisen parameter is −d ln ν/d ln V, and a slope is that times the frequency over the bulk modulus, both at zero pressure and 0 K.", "In our tests, two codes' Grüneisen parameters differed by up to 0.15 for lines above 170 cm⁻¹, and mostly by up to 0.4 for those from 90 to 150, and none under 90 was compared. For a line near 90 cm⁻¹ that pressure softens fast, they were −5.9 and −4.4.", "Polar modes are taken at their transverse frequencies.", "The values leave out spin–orbit coupling."], "structure": {"cell": {"a": 3.279, "c": 16.746}, "sites": [["Ca", "3a", 0, 0, 0], ["Hf", "3b", 0, 0, 0.5], ["N", "6c", 0, 0, 0.2376]], "relaxed_in": "r²SCAN", "starting_structure": "a calculated one from the Materials Project"}, "values": {"highest_mode_slope_cm-1_per_GPa": 3.7, "highest_mode_gruneisen_parameter": 1.06, "least_gruneisen_parameter_of_modes_from_50_cm-1": 0.84, "modes": [{"frequency_cm-1": 127, "symmetry": "Eu", "allowed_in": "infrared", "gruneisen_parameter": 4.4, "slope_cm-1_per_GPa": 3.1, "kinetic_energy_and_motion": "Ca 47%, Hf 28%, N 25%"}, {"frequency_cm-1": 251, "symmetry": "Eu", "allowed_in": "infrared", "gruneisen_parameter": 2.99, "slope_cm-1_per_GPa": 4.1, "kinetic_energy_and_motion": "N 63%, Ca 37%"}, {"frequency_cm-1": 292, "symmetry": "A2u", "allowed_in": "infrared", "gruneisen_parameter": 3.06, "slope_cm-1_per_GPa": 4.9, "kinetic_energy_and_motion": "Ca 55%, N 44%"}, {"frequency_cm-1": 372, "symmetry": "A2u", "allowed_in": "infrared", "gruneisen_parameter": 0.84, "slope_cm-1_per_GPa": 1.7, "kinetic_energy_and_motion": "N 44%, Ca 29%, Hf 27%"}, {"frequency_cm-1": 459, "symmetry": "Eg", "allowed_in": "Raman", "gruneisen_parameter": 1.46, "slope_cm-1_per_GPa": 3.7, "kinetic_energy_and_motion": "N 100%; stretches Hf–N"}, {"frequency_cm-1": 633, "symmetry": "A1g", "allowed_in": "Raman", "gruneisen_parameter": 1.06, "slope_cm-1_per_GPa": 3.7, "kinetic_energy_and_motion": "N 100%"}], "bulk_modulus_GPa": 181, "percent_change_of_axes_for_1_percent_of_volume": {"a": 0.32, "c": 0.36}}, "ground_state": {"method": "r²SCAN", "program": "dft", "energy_above_hull_meV_per_atom": 0, "magnetic_order": "none"}, "notes_on_the_results": {"notes": ["A separate calculation of its harmonic spectrum, by frozen waves, found no imaginary mode at its own wavevectors.", "The remaining notes are on the crystal's structure and ground state.", "At its size, the gap in r²SCAN is typically 20 to 40% too narrow, by our tests, and can be under half the real one."]}, "run_times": {"this_property": ["r²SCAN relaxation in a fixed cell, 5 runs (4 atoms, 864 k-points): from 6 s (1 step) to 12 s (3 steps) on 4 vCPUs (AMD EPYC), summing to 46 s.", "r²SCAN DFPT Γ-point phonons with their ground state, 3 runs (4 atoms, 256 k-points): 27 s each on 4 vCPUs (Intel Xeon), summing to 81 s.", "Together these used 8.5 vCPU-minutes."]}}